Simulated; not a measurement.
{"formula": "TaNb4W4", "space_group": "I4/mmm", "property": "optical response and colour of a metal", "method": {"name": "r²SCAN", "program": "dft", "known_error": "In our tests on 21 metals, its reflectance near 633 nm missed the measured one by 4 percentage points in the median, but by 19 to 28 in copper, TiN and AuAl₂, and in an earlier test by 38 in VN."}, "notes": ["The spectrum is that of independent particles, without local fields or spin–orbit coupling. The free electrons' damping isn't calculated, but taken as 0.1 eV. The transitions between bands are smeared by 0.1 eV, and their lifetimes, which would smooth peaks and dips, are left out.", "A reflectance is a flat surface's at normal incidence, and the colour is that of its mirror reflection in daylight. They and ε are means over polarisations. The film is free-standing and has that mean ε, and the sunlight is AM1.5G. The sphere is far smaller than the wavelength, and a value for a range is a mean over photon energy.", "The lowest plasmon is taken as the first energy at which ε₁ rises through zero with an ε₂ under 2, or under 5 if that zero is sharp. The strongest peak of energy loss can lie far higher. Over 8 eV ε₁ often grazes zero, so the plasmon can be many eV wide, and another zero could have counted. Its energy hasn't been tested against measurement."], "structure": {"cell": {"a": 9.736, "c": 3.216}, "sites": [["Ta", "2a", 0, 0, 0], ["Nb", "8i", 0.3274, 0, 0], ["W", "8h", 0.3313, 0.3313, 0]], "relaxed_in": "r²SCAN", "starting_structure": "a calculated one from the Alexandria database"}, "values": {"unscreened_plasma_energy_of_free_electrons_eV": 6.34, "least_unscreened_plasma_energy_over_polarisations_eV": 5.75, "polarisation_of_plasmon_and_onset": "along c", "lowest_plasmon_eV": 14.52, "interband_onset_eV": null, "reflectance_percent": {"450 nm": 54, "550 nm": 56, "633 nm": 58, "650 nm": 58}, "permittivity_at_633_nm": {"ε1": -1.7, "ε2": 24}, "interband_ε2": {"0.5 eV": 87, "0.75 eV": 45, "1 eV": 38, "1.25 eV": 27, "1.5 eV": 23, "2 eV": 23, "3 eV": 21, "5 eV": 24}, "plasmonic_quality_−ε1/ε2_at_633_nm": 0.07, "colour_CIELAB": {"L*": 80, "a*": 1, "b*": 2, "C*": 2}, "sunlight_absorbed_by_an_opaque_piece_percent": 34, "daylight_through_a_10_nm_film_percent": 19, "width_of_hyperbolic_range_eV": 0.0, "absorption_of_a_small_sphere_in_water_um2_per_um3": {"400 to 700 nm": 12, "700 to 1350 nm": 4.4}, "mean_interband_ε2_from_800_to_2500_nm": 39}, "ground_state": {"method": "r²SCAN", "program": "dft", "energy_above_hull_meV_per_atom": 9, "magnetic_order": "none"}, "notes_on_the_results": {"notes": ["The free electrons' plasma energy is 6.34 eV (5.8 across c and 7.4 along c). The plasmon is given for light polarised along c, where the crystal conducts best. That polarisation's ε₁ first rises through zero at 2.18 eV, but with an ε₂ of 22 that is too damped to count as a plasmon. The lowest zero that is sharp, or has little loss, is the plasmon at 14.52 eV.", "Up to 8 eV, the mean ε₂ of the transitions between bands has a local peak of 24 at 5.1 eV. For light polarised along c, the ε₂ of the transitions between bands is already over 1 at 0.3 eV, the lowest energy that is looked at, so no onset is given. A clear window, in which it stays under 1 just above the plasmon, is looked for only where the plasmon lies under 5 eV.", "Between 0.5 and 5 eV, a small sphere of it in water absorbs with its most prominent peak at 3.84 eV, where its cross-section for each volume is 27 μm² per μm³ and ε is 0.77 + 14i. The sphere's plasmon needs ε₁ near −3.5 and a small ε₂.", "From 2.18 eV to 2.43 eV, ε₁ is negative for one polarisation and positive for another, and that is the widest of several such stretches. But to count as hyperbolic it has to be larger in size than ε₂ in both, and no such range is 0.05 eV wide. Within that stretch it comes nearest at 2.30 eV, where ε is −0.49 + 23i across c and 0.49 + 22i along c."]}, "run_times": {"this_property": ["r²SCAN single point with independent-particle optics (9 atoms, 375 k-points, 91 empty bands): 21 min on 4 vCPUs (AMD EPYC)."]}}